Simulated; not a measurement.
{"material": "amorphous Sb₆₀Se₃₀Te₁₀", "nominal_atomic_percent": {"Sb": 60.0, "Se": 30.0, "Te": 10.0}, "how_its_cells_were_made": "A learned potential (a NEP) cooled 6 melts of about 100 atoms (starting temperature 1200 K) at 0.7 to 2.1 K/ps, under 0.3 GPa, and another, PET-MAD, annealed them. VASP, in r²SCAN+rVV10 without spin, then relaxed each glass's atoms and volume at 0 K. The melts were cooled under a load, which was chosen to bring six trial glasses near their measured densities. So fast a quench leaves more disorder than a real glass has, and the composition may really crystallise or unmix.", "cells": 5, "density": {"method": "The volume that VASP's r²SCAN+rVV10 gave after the learned potential's quench.", "known_error": "It was about 4% under the measured density in 32 chalcogenide glasses and films.", "g_per_cm3": 5.79}, "thermal_conductivity": {"method": "Calculated by the harmonic theory of Allen and Feldman, in r²SCAN+rVV10 without spin, by our plane-wave PAW DFT code. That relaxed each cell's atoms again at its volume, to 0.003 eV/Å, and found its force constants by perturbation theory, at 300 eV and Γ. They were interpolated to 4×4×4 wavevectors, with the long-ranged forces of the Born charges. Those forces are left out in cells 1, 2, 3 and 5, where the filled and empty levels at that k-point, which may be a defect's, lie within 0.5 eV, and the levels there are smeared by 0.05 eV. A mode's diffusivity sums its couplings to the others by the heat flux, and we gave that sum's delta function a Gaussian's standard deviation of 0.3 to 0.32 meV, which is four spacings of the lower half of the modes. The modes have Bose–Einstein statistics, and the structure is frozen at every temperature. Anharmonicity, the long free paths of sound waves, any electrons' heat and a film's interfaces are left out.", "known_error": "It usually reads low, and it failed its check on changes. For about 35 chalcogenide glasses and films at room temperature, it gave a median of about 0.75 of the measured value, and 0.6 to 1.15 for eight in ten. Most bulk selenides read about 0.7, as did Ge₂Sb₂Te₅, the best-measured film, while one laboratory's films and two Te-rich glasses mostly read high. It followed the changes among bulk Ge–Ga–Se glasses, but among like tellurides it did worse than assuming none. Other temperatures are unchecked, and many such glasses soften or crystallise below 600 K.", "numerical_tests": "In tests on about ten chalcogenide cells, another k-point moved the value at 300 K by up to 4%, and the recommended 500 eV by about 1% at most. Leaving out the Born charges' forces lowered it by 2 to 6%. VASP's force constants, with our own sum, gave 7% more in one cell. Twice the atoms moved GeSe₂'s by −1 ± 3%.", "cautions": ["Some of these results are doubtful; see the notes after them."], "at_300_k_w_per_m_k": 0.18, "its_standard_error_over_the_cells": 0.005, "by_cell_at_300_k_w_per_m_k": {"1": 0.184, "2": 0.172, "3": 0.191, "4": 0.166, "5": 0.187}, "thermal_diffusivity_at_300_k_mm2_per_s": 0.14, "by_temperature_w_per_m_k": {"100 K": 0.167, "150 K": 0.175, "200 K": 0.178, "250 K": 0.179, "300 K": 0.18, "400 K": 0.181, "500 K": 0.181, "600 K": 0.181}, "notes_on_the_results": {"cautions": ["In cells 2, 3 and 4, some interpolated modes away from Γ are imaginary, and are left out."]}}, "minimum_thermal_conductivity": {"method": "Cahill and Pohl's formula, for comparison, with the speeds of sound from Voigt's averages of VASP's r²SCAN+rVV10 elastic constants. For those a learned potential proposed how the ions follow a strain.", "known_error": "It reads high. For about 35 chalcogenides, the value at 300 K was a median 1.3 times the measured one, and 1.1 to 2.1 for eight in ten. Such cells' Young's moduli average about 14% under the measured ones, so the speeds are probably a little low.", "longitudinal_and_transverse_speeds_km_per_s": [2.47, 1.36], "at_300_k_w_per_m_k": 0.29, "at_high_temperature_w_per_m_k": 0.29}, "thermodynamics": {"method": "Our harmonic sums over the same r²SCAN+rVV10 modes of our DFT code, at constant volume.", "known_error": "They weren't checked against measurements. They leave out anharmonicity, expansion, the glass transition and the configurational entropy.", "heat_capacity_j_per_g_k": {"100 K": 0.184, "150 K": 0.206, "200 K": 0.215, "250 K": 0.219, "300 K": 0.222, "400 K": 0.224, "500 K": 0.225, "600 K": 0.226}, "vibrational_entropy_at_300_k_j_per_k_and_mole_of_atoms": 47.2, "zero_point_energy_mev_per_atom": 19.4}, "vibrations": {"method": "Our sums over the same harmonic r²SCAN+rVV10 modes and Allen–Feldman diffusivities of our DFT code, with the cells pooled. A participation ratio is 1 where all atoms share a mode's energy equally.", "known_error": "They weren't checked against measurements. In four cells of various glasses, VASP's wavenumbers agreed within about 5 cm⁻¹ (root mean square). So small a cell describes the lowest band poorly, and overstates a localised mode's participation ratio.", "columns": ["per cent of the modes", "their mean diffusivity in mm²/s", "per cent of the conductivity at 300 K", "their mean participation ratio at Γ", "per cent of the infrared intensity at Γ, by the Born charges of cell 4"], "by_wavenumber_per_cm": {"0 to 20": [2.6, 0.626, 11.8, 0.45, 0.7], "20 to 40": [10.8, 0.308, 24.3, 0.5, 3.9], "40 to 60": [15.0, 0.218, 23.9, 0.51, 6.9], "60 to 80": [14.1, 0.163, 16.8, 0.47, 8.6], "80 to 100": [10.5, 0.116, 8.7, 0.37, 15.3], "100 to 120": [6.2, 0.07, 3.1, 0.21, 11.9], "120 to 140": [7.5, 0.053, 2.8, 0.2, 13.1], "140 to 160": [12.7, 0.049, 4.4, 0.25, 11.8], "160 to 180": [9.2, 0.041, 2.6, 0.2, 13.6], "180 to 200": [6.1, 0.026, 1.1, 0.12, 7.0], "200 to 220": [4.7, 0.013, 0.4, 0.07, 6.4], "220 to 240": [0.4, 0.002, 0.0, 0.03, 0.8]}}, "notes_on_the_results": {"remarks": ["3 of the 6 melts showed Bragg peaks at first, and ended amorphous only when cooled again, faster.", "One melt gave no relaxation. The relaxation stalled."]}, "run_times": ["r²SCAN+rVV10 relaxation, perturbation theory and Allen–Feldman sums in our DFT code, 4 runs (100 atoms): 1,007 to 1,118 s each on 16 vCPUs (AMD EPYC).", "r²SCAN+rVV10 relaxation, perturbation theory with a field and Allen–Feldman sums in our DFT code (100 atoms): 1,246 s on 16 vCPUs (AMD EPYC)."]}